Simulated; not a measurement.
{"formula": "YSc2Ga2", "space_group": "P4/mbm", "property": "a calculation that gave no result", "of": {"calculation": "magnetocrystalline anisotropy", "settings": {"functional": "r2SCAN", "self-consistent": false}}, "method": {"name": "magnetocrystalline anisotropy, for the crystal as relaxed in r²SCAN", "program": "dft"}, "caution": "The crystal's structure or ground state is in some doubt; see the notes after the results.", "structure": {"cell": {"a": 8.143, "c": 3.32}, "sites": [["Y", "2a", 0, 0, 0], ["Sc", "4h", 0.141, 0.641, 0.5], ["Ga", "4g", 0.3374, 0.8374, 0]], "relaxed_in": "r²SCAN", "starting_structure": "a calculated one from the Alexandria database"}, "ground_state": {"method": "r²SCAN", "program": "dft", "energy_above_hull_meV_per_atom": 120, "magnetic_order": "ferromagnetic", "kind_of_order_is_decided_in_this_method": false}, "notes_on_the_results": {"notes": ["The anisotropy is not settled, since the spins' response to spin–orbit coupling could not be solved.", "The remaining notes are on the crystal's structure and ground state.", "The magnetic order is undecided, since the lowest states are too close to rank with confidence. DFT often gives a metal weak moments that the real one lacks, so this one's may not be real."]}, "run_times": {"this_calculation": ["r²SCAN single point with force-theorem magnetic anisotropy, stopped by an error (10 atoms, 275 k-points, spin-polarised): 54 s on 16 vCPUs (Intel Xeon)."]}}